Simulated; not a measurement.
{"formula": "Sr2ZnBiP", "space_group": "P2_1/m", "property": "point defect", "of": {"defect": "interstitial H"}, "method": {"name": "r²SCAN+rVV10 supercell at one k-point, searched from several starting structures in PBEsol, corrected for its size, and set against HSE06's band edges", "program": "VASP 6.6.1, with our DFT code for the band edges and the permittivity, and pydefect 0.10.1 for the correction", "known_error": "Hydrogen's levels were 0.07 eV from measured ones on average in eight semiconductors; formation energies were 0.5 eV off for Schottky and Frenkel pairs, nearly all in halides, and a like calculation of neutral oxygen vacancies was 0.8 eV off."}, "notes": ["Charges from +1 to −1 were calculated, in a supercell of 50 atoms whose images lie 11.2 Å apart. There, at one mean-value k-point, away from Γ, VASP relaxed eleven defect structures with PBEsol, and then, with r²SCAN+rVV10, the best at each charge that the defect held. A relaxation stops, often at its first step in the second functional, once it is predicted to gain under 4 meV more in the first or 8 meV in the second, and that gain is counted. One that runs out of steps may have up to 50 meV left. The size correction (after Kumagai and Oba) uses a static permittivity of 13 to 20 by axis.", "H₂ is taken as no richer than at 1000 K and 1 bar, and all else is at 0 K.", "The remaining notes are on the crystal's structure and ground state.", "Without spin–orbit coupling, the gap in r²SCAN+rVV10 of a compound of Pb, Bi or Po can be far wider than the real one, as it is in PbTe and Bi₂Te₃.", "With spin–orbit coupling a gap in r²SCAN+rVV10 is usually too narrow, so it needn't be nearer the real one than the gap without."], "caution": "Some of these results are doubtful; see the notes after them.", "values": {"host_band_gap_eV": 0.84, "stable_charges": [1, 0, -1], "transition_levels": [{"charges": "+1/0", "above_valence_band_eV": 0.0, "below_conduction_band_eV": 0.83}, {"charges": "0/-1", "above_valence_band_eV": 0.01, "below_conduction_band_eV": 0.83, "kind": "shallow acceptor"}], "formation_energy_with_fermi_level_at_valence_band_top_eV": {"+1": 0.97, "0": 0.97, "-1": 0.98}, "formation_energy_with_fermi_level_in_mid_gap_eV": 0.56, "growth_for_these_energies": {"favours_the_defect": "most", "chemical_potentials_from_elements_at_0_K_eV": {"H": -0.71}, "in_equilibrium_with": ["H₂ gas at 1000 K and 1 bar"]}}, "structure": {"cell": {"a": 7.585, "b": 4.484, "c": 9.378, "beta": 106.74}, "sites": [["Sr", "2e", 0.1946, 0.25, 0.3932], ["Sr", "2e", 0.2259, 0.25, 0.9733], ["Zn", "2e", 0.5191, 0.25, 0.74], ["Bi", "2e", 0.6938, 0.25, 0.3014], ["P", "2e", 0.8286, 0.25, 0.8235]], "relaxed_in": "r²SCAN+rVV10", "starting_structure": "a calculated one from the Alexandria database"}, "ground_state": {"method": "r²SCAN+rVV10", "program": "our DFT code", "energy_above_hull_meV_per_atom": 3, "magnetic_order": "none"}, "notes_on_the_results": {"notes": ["Aligned by the mean electrostatic potential, HSE06's valence-band top lies 0.18 eV below r²SCAN+rVV10's, and its conduction-band bottom 0.12 eV above r²SCAN+rVV10's, whose gap is 0.54 eV with the supercell's settings. These values leave out spin–orbit coupling, which narrows the ground state's gap by 0.14 eV. Unless it is said below, a deep level stays put while those edges move, so its depth changes by that edge's shift.", "The level (0/−1) is shallow: no deeper state of its hole was found by a search that began in PBEsol, and a hydrogen-like model with a calculated band mass of 0.16 free-electron masses binds it by under 0.01 eV.", "At a charge of +1, it has 1 P at 1.46 Å. At a charge of −1, it has 1 Zn at 1.70 Å and 1 Sr at 2.40 Å.", "The level (+1/0) lies so near the valence-band top that the charge +1 may not be stable. Only its likeliest places were calculated, so a lower one may have been missed. Only the nearest neighbours are listed, so longer bonds may be left out."]}, "run_times": {"this_property": ["Our DFT code, r²SCAN single point, 2 runs (10 atoms): 10 s (36 k-points) and 22 s (120 k-points) on 4 vCPUs (AMD EPYC).", "Our DFT code, r²SCAN single point with band energies (10 atoms, 72 k-points, bands at 134 k-points): 13 s on 16 vCPUs (AMD EPYC).", "Our DFT code, r²SCAN single point with band energies, 2 runs (10 atoms, 72 k-points): 16 s (bands at 16 k-points) and 16 s (bands at 15 k-points) on 4 vCPUs (AMD EPYC).", "Our DFT code, HSE06 single point with band energies (10 atoms, 50 k-points, bands at 1 k-point): 1.7 min on 16 vCPUs (AMD EPYC).", "Our DFT code, r²SCAN single point with band energies (10 atoms, 72 k-points, bands at 4 k-points): 19 s on 4 vCPUs (Intel Xeon).", "Our DFT code, r²SCAN DFPT Γ-point phonons, permittivity and Born charges with their ground state (10 atoms, 120 k-points, further k-points of its own for the field's response): 1.9 min on 16 vCPUs (AMD EPYC).", "pydefect, finite-size charge corrections, 11 runs: 2 s each on 4 vCPUs, summing to 22 s.", "Its runs, timed or not, include those on the perfect crystal, and any on an element, but not those behind its hull of competing phases."]}}